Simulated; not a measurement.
{"formula": "Mg2Al2Te5", "space_group": "P-3m1", "property": "orbital make-up of the electronic states", "method": {"name": "r²SCAN+rVV10, with Löwdin's projections of the states", "program": "our DFT code", "known_error": "In our tests on 61 crystals, our DFT code and VASP agreed within 0.05 eV on a centre and 1 point on a share nine times in ten, but another choice of orbitals often changes a share by 10 to 60% of itself, and typically moves a centre by 0.1 eV, or by 0.3 for an early metal's d and 0.7 for a metal's p."}, "notes": ["Our DFT code projects the states on free atoms' orbitals, made orthogonal by Löwdin's method, and our own script averages over energy, so counts and shares are approximate.", "A shell's centre is the mean energy of the middle 80% of its filled states, over all its element's atoms, and its marks are the means around their 10% and 90% points. Its count includes its share of the bonds, so a formally empty shell has one too.", "Energies are from the valence-band top, and states are counted down to −17 eV. A shell may have gaps between its marks, so its centre is a mean and needn't be a level. Weight in a distant band can pull a mark far out, and the centre too.", "The shares of the highest filled and the lowest empty state are means over any states that are degenerate with them. Those within 0.3 eV can differ, since a flatter band nearby can outweigh that state.", "These states are calculated without spin–orbit coupling, which would split Te 5p.", "The remaining notes are on the crystal's structure and ground state.", "Without spin–orbit coupling, a narrow gap in r²SCAN+rVV10 of a compound of Sb, Te, Hg or Tl can be too wide as well as too narrow.", "With spin–orbit coupling a gap in r²SCAN+rVV10 is usually too narrow, so it needn't be nearer the real one than the gap without."], "caution": "Some of these results are doubtful; see the notes after them.", "structure": {"cell": {"a": 4.215, "c": 17.465}, "sites": [["Mg", "2d", "1/3", "2/3", 0.099], ["Al", "2d", "1/3", "2/3", 0.6697], ["Te", "1a", 0, 0, 0], ["Te", "2d", "1/3", "2/3", 0.3978], ["Te", "2d", "1/3", "2/3", 0.8139]], "relaxed_in": "r²SCAN+rVV10", "starting_structure": "a calculated one from the Alexandria database"}, "values": {"filled_shells": {"Al 3p": {"electrons_per_atom": 1.8, "centre_eV": null, "lower_mark_eV": null, "upper_mark_eV": -2.2}, "Te 5s": {"electrons_per_atom": 1.8, "centre_eV": -11.09, "lower_mark_eV": -12.2, "upper_mark_eV": -8.0}, "Te 5p": {"electrons_per_atom": 4.8, "centre_eV": -2.53, "lower_mark_eV": -4.9, "upper_mark_eV": -0.7}}, "shares_within_0.3_eV_of_the_valence_band_top_percent": {"Te 5p": 96, "Al 3p": 2, "the rest": 2}, "shares_within_0.3_eV_of_the_conduction_band_bottom_percent": {"Te 5p": 25, "Al 3p": 23, "Te 5s": 7, "the rest": 45}, "shares_of_the_highest_filled_state_percent": {"Te 5p": 96, "Al 3p": 2, "the rest": 2}, "shares_of_the_lowest_empty_state_percent": {"Te 5p": 28, "Al 3p": 13, "Te 5s": 6, "the rest": 52}}, "ground_state": {"method": "r²SCAN+rVV10", "program": "our DFT code", "energy_above_hull_meV_per_atom": 32, "magnetic_order": "none"}, "notes_on_the_results": {"notes": ["Part of Al 3p lies far down, among the s bands, which pull its lower mark down to −11.8 eV, and can pull its centre too, which comes out at −5.32 eV, so neither is given as a value.", "The rest of the states lies in shells that aren't named, such as most elements' outer s, or in no orbital, as between the atoms. At the conduction-band bottom it is so large that the named shells are a poor description. Most metals' empty p shells aren't projected on, so their neighbours' counts and shares take in part of that weight."]}, "run_times": {"this_property": ["Our DFT code, r²SCAN+rVV10 single point with density of states (9 atoms, 147 k-points, 900-point k-mesh for the density of states): 14 s on 16 vCPUs (AMD EPYC)."]}}